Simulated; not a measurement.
{"formula": "Hf2Ir2Sn", "space_group": "P4/mbm", "property": "plasma frequency and Fermi velocity", "method": {"name": "r²SCAN", "program": "The DFT code and BoltzTraP2 26.3.1", "known_error": "In our tests on 28 metals, its plasma frequencies missed the measured ones by 13% in the median and were mostly too high, most of all in the magnets Fe and FeSn, at 1.7 and 2.6 times the measured."}, "notes": ["BoltzTraP2 interpolated the bands from 120 irreducible k-points. The sums over the Fermi surface are at 300 K, without spin–orbit coupling. The plasma frequency is Drude's, unscreened. All electrons are taken to have one mean free path λ, which isn't calculated. Correlations that make electrons heavier are left out."], "values": {"plasma_frequency_eV": 2.74, "rms_fermi_velocity_1e5_m_per_s": 6.26, "resistivity_times_mean_free_path_1e-16_ohm_m2": 43.4, "lowest_plasma_frequency_eV": 2.44, "highest_plasma_frequency_eV": 2.87, "resistivity_times_mean_free_path_along_best_axis_1e-16_ohm_m2": 39.2, "resistivity_times_mean_free_path_along_worst_axis_1e-16_ohm_m2": 55.1}, "structure": {"cell": {"a": 7.72, "c": 3.135}, "sites": [["Hf", "4g", 0.1601, 0.6601, 0], ["Ir", "4h", 0.3671, 0.8671, 0.5], ["Sn", "2b", 0, 0, 0.5]], "relaxed_in": "r²SCAN", "starting_structure": "a calculated one from the Open Quantum Materials Database"}, "ground_state": {"method": "r²SCAN", "program": "dft", "energy_above_hull_meV_per_atom": 60, "magnetic_order": "none"}, "notes_on_the_results": {"notes": ["The plasma frequency is 2.87 eV in the ab plane and 2.44 along c, with a root mean square of 2.74. On their own k-mesh, these sums have 0.14 states per eV and atom at the Fermi level.", "The resistivity times λ is 39.2 × 10⁻¹⁶ Ω m² in the ab plane and 55.1 along c, with a harmonic mean of 43.4."]}, "run_times": {"this_property": ["r²SCAN single point with band energies (10 atoms, 252 k-points, bands at 54 k-points): 23 s on 4 vCPUs (AMD EPYC).", "r²SCAN single point with band energies, 2 runs (10 atoms, 252 k-points): 11 s (bands at 120 k-points) and 21 s (bands at 320 k-points) on 16 vCPUs (AMD EPYC).", "BoltzTraP2, band interpolation and Boltzmann transport, 2 runs (10 atoms, 5 bands): 6 s (54 irreducible k-points) and 6 s (120 irreducible k-points) on 4 vCPUs (AMD EPYC).", "Together these used 11 vCPU-minutes."]}}